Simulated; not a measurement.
{"formula": "Mn(SCN)2", "space_group": "C2/m", "property": "dielectric response", "method": {"name": "r²SCAN+rVV10 finite displacements for the vibrations and the Born charges, by forces and Berry phases, and HSE06 perturbation theory for the electronic permittivity, at 0 K, in its magnetic order", "program": "our DFT code", "known_error": "In our tests of this method on magnetic insulators in which HSE06 gave a value, most of them with a U, the electronic permittivity was typically 5% from the measured one (12 crystals, whose mean errors reached 10%), and the static one typically 7% (15, many measured at room temperature, whose mean errors reached 21%), but no tested crystal was made of layers or chains."}, "notes": ["Perturbation theory here doesn't take r²SCAN with spin, so the electronic permittivity is HSE06's, on the same structure.", "The indices and the reflectance, at normal incidence, hold well below the gap and above the vibrations, and the polarisability is by Clausius and Mossotti's relation. A single permittivity is a mean over directions, and the single index and the reflectance follow from the mean electronic permittivity. The principal indices are listed lowest first, and the birefringence is their spread.", "Tensors have x along a and y in the plane of a and b, and a Born tensor is that of the atom at its site's listed position, with a row for each direction of the field.", "The listed frequencies are harmonic, at Γ and transverse, with each degenerate set given once. Stability away from Γ wasn't calculated.", "The remaining notes are on the crystal's structure and ground state.", "Without a U, the gap in r²SCAN+rVV10 of a compound with moments on an open d shell can be several times too narrow.", "r²SCAN+rVV10 can choose the wrong magnetic order, or give one to a crystal that really has none."], "structure": {"cell": {"a": 10.653, "b": 3.846, "c": 6.11, "beta": 103.22}, "sites": [["Mn", "2a", 0, 0, 0], ["C", "4i", 0.2424, 0, 0.7802], ["N", "4i", 0.1419, 0, 0.8273], ["S", "4i", 0.3829, 0, 0.7162]], "relaxed_in": "r²SCAN+rVV10", "starting_structure": "a calculated one from the Open Quantum Materials Database"}, "values": {"static_permittivity": 7.71, "electronic_permittivity": 3.71, "ionic_permittivity": 3.99, "refractive_index": 1.93, "principal_refractive_indices": [1.7, 1.758, 2.271], "birefringence": 0.571, "reflectance_below_the_gap": 0.1, "electronic_polarisability_Å3_per_formula_unit": 13.8, "static_permittivity_tensor": [[8.74, 0, 0.86], [0, 10.4, 0], [0.86, 0, 4.02]], "electronic_permittivity_tensor": [[5.14, 0, -0.22], [0, 3.09, 0], [-0.22, 0, 2.91]], "born_charges_e": [{"site": "Mn", "mean": 2.6, "tensor": [[3.64, 0, 0.01], [0, 2.48, 0], [-0.04, 0, 1.7]]}, {"site": "C", "mean": 1.06, "tensor": [[3.1, 0, -0.94], [0, -0.05, 0], [-0.19, 0, 0.13]]}, {"site": "N", "mean": -1.44, "tensor": [[-3.1, 0, 0.9], [0, -0.55, 0], [0.23, 0, -0.66]]}, {"site": "S", "mean": -0.93, "tensor": [[-1.83, 0, 0.04], [0, -0.64, 0], [-0.02, 0, -0.32]]}], "infrared_active_frequencies_cm-1": [95, 151, 164, 192, 309, 459, 461, 834, 2141], "permittivity_that_each_adds": [2.4, 1.05, 0.01, 0.02, 0.38, 0.01, 0.03, 0.0, 0.1], "other_optical_frequencies_cm-1": [121, 153, 153, 165, 231, 466, 468, 836, 2134], "highest_polar_longitudinal_frequency_cm-1": 2202}, "ground_state": {"method": "r²SCAN+rVV10", "program": "our DFT code", "energy_above_hull_meV_per_atom": 268, "magnetic_order": "antiferromagnetic"}, "repeats": [{"of": "the dielectric response", "report": ["The electronic permittivity wasn't repeated. ", "VASP calculated the Born charges from Berry phases, and the vibrations at Γ from displacements, in r²SCAN+rVV10, for the crystal as our DFT code relaxed it, in its magnetic order.", "Born charges in e, as means over directions: Mn +2.60 (principal values +1.70, +2.47 and +3.62), C +1.07 (principal values −0.04, +0.03 and +3.21), N −1.43 (principal values −3.21, −0.55 and −0.53), S −0.93 (principal values −1.83, −0.65 and −0.32).", "Optical vibrations at Γ, without the longitudinal shift, run from 95 to 2159 cm⁻¹, and number 18. The lowest one's kinetic energy is 63% Mn, 21% N and 11% C, and the highest one's 60% C and 40% N. With our DFT code's electronic permittivity, the highest frequency with the field of a long polar wave is 2219 cm⁻¹.", "With our DFT code's electronic part, whose mean is 3.71, VASP's charges and vibrations give a static permittivity of 10.4 along b, and from 3.88 to 8.90 in the plane of a and c, with a mean of 7.72. For a field straight across the layers it is 4.04. The polar vibrations' mean frequency, weighted by what each adds and taken over inverse squares, is 112 cm⁻¹.", "The repeat took the electronic permittivity from our DFT code, so it doesn't test that."]}], "notes_on_the_results": {"notes": ["Light that passes straight through the layers has indices of 1.758 and 2.262, which differ by 0.505.", "For a field straight across the layers the static permittivity is 4.02. Of the 3.99 that the ions add to the mean permittivity, 2.40 comes from the vibration at 95 cm⁻¹ (kinetic energy 63% Mn, 20% N and 11% C), 1.05 from that at 151 cm⁻¹ (61% Mn, 23% N and 10% C) and 0.38 from that at 309 cm⁻¹ (60% Mn, 23% S and 11% C). The polar vibrations' mean frequency, weighted by what each adds and taken over inverse squares, is 113 cm⁻¹.", "The lowest optical vibration's kinetic energy is 63% Mn, 20% N and 11% C, and the highest one's 60% C and 40% N.", "The structure's symmetry forbids piezoelectricity.", "For comparison, the crystal was relaxed again and calculated wholly in PBEsol, with a U of 3.9 eV on Mn, without dispersion forces. Its volume there is 8.1% larger. Its gap on the k-mesh is then 2.99 eV. That gives a mean electronic permittivity of 3.71 and a static one of 7.60, with the lowest vibration at 91 cm⁻¹. That relaxation, and any run in PBEsol with phonons or Berry phases, count in this record's times, but not in its values."]}, "run_times": {"this_property": ["Our DFT code, r²SCAN+rVV10 finite-difference Γ-point phonons with their ground state (14 atoms, 60 k-points, spin-polarised): 71 s on 16 vCPUs (AMD EPYC).", "Our DFT code, r²SCAN+rVV10 single point with Berry-phase polarisation, 15 runs (14 atoms, 120 k-points, spin-polarised): 4 to 25 s each on 16 vCPUs, summing to 3.1 min.", "Our DFT code, HSE06 single point (14 atoms, 18 k-points, spin-polarised): 11 s on 16 vCPUs (Intel Xeon).", "Our DFT code, HSE06 DFPT permittivity and Born charges with their ground state (14 atoms, 18 k-points, further k-points of its own for the field's response, spin-polarised): 93 s on 32 vCPUs (AMD EPYC).", "Our DFT code, PBEsol+U single point (14 atoms, 36 k-points, spin-polarised): 9 s on 4 vCPUs (AMD EPYC).", "Our DFT code, PBEsol+U relaxation, 3 runs (14 atoms, spin-polarised): from 6 s (36 k-points, 2 steps) to 11 s (36 k-points, 10 steps) on 16 vCPUs (AMD EPYC), summing to 27 s.", "Our DFT code, PBEsol+U single point with band energies, 3 runs (14 atoms, 150 k-points, spin-polarised): from 9 s (bands at 46 k-points) to 15 s (bands at 102 k-points) on 16 vCPUs (AMD EPYC), summing to 33 s.", "Our DFT code, PBEsol+U DFPT Γ-point phonons, permittivity and Born charges with their ground state (14 atoms, 36 k-points, further k-points of its own for the field's response, spin-polarised): 18 s on 16 vCPUs (AMD EPYC).", "Together these used 2.4 vCPU-hours."]}}